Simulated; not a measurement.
{"formula": "Zn3AsP", "space_group": "P2_1/m", "property": "effective masses", "method": {"name": "r²SCAN without spin–orbit coupling or phonons, as the bare bands' conductivity masses, averaged over each edge's carriers at 300 K", "program": "The DFT code and BoltzTraP2 26.3.1"}, "notes": ["A carrier's mass is the harmonic mean over directions.", "The distance to the next band is the least at one k-point, among the states within 0.1 eV of the edge.", "Coordinates of k are in the reciprocal axes of the conventional cell."], "caution": "Some of these results are doubtful; see the notes after them.", "structure": {"cell": {"a": 5.61, "b": 4.101, "c": 8.419, "beta": 91.51}, "sites": [["Zn", "2e", 0.0048, 0.25, 0.3447], ["Zn", "2e", 0.4878, 0.25, 0.3478], ["Zn", "2e", 0.8139, 0.25, 0.006], ["As", "2e", 0.2522, 0.25, 0.606], ["P", "2e", 0.2457, 0.25, 0.1109]], "relaxed_in": "r²SCAN", "starting_structure": "a calculated one from the Alexandria database"}, "values": {"electron_mass_mₑ": 0.19, "electron_masses_by_direction_mₑ": {"along b": 0.17, "at 13° from [10−1]": 0.18, "at 9° from [101]": 0.25}, "electron_density_of_states_mass_mₑ": 0.28, "effective_density_of_conduction_states_at_300_K_per_cm3": 3.6e+18, "conduction_bottom_at": "near k = (0.07, 0, −0.11)", "distance_to_the_next_conduction_band_eV": 0.48, "hole_mass_mₑ": 0.27, "hole_masses_by_direction_mₑ": {"at 20° from [101]": 0.11, "along b": 0.63, "at 3° from [10−1]": 1.2}, "hole_density_of_states_mass_mₑ": 0.69, "effective_density_of_valence_states_at_300_K_per_cm3": 1.4e+19, "valence_top_at": "near k = (0, 0.04, 0)", "distance_to_the_next_valence_band_eV": 0.3}, "ground_state": {"method": "r²SCAN", "program": "dft", "energy_above_hull_meV_per_atom": 86, "magnetic_order": "none"}, "notes_on_the_results": {"notes": ["The gap of these bands, 0.12 eV, is well under HSE06's with spin–orbit coupling, 0.38, so a light band's mass is probably too light.", "The remaining notes are on the crystal's structure and ground state.", "In r²SCAN, a gap as narrow as this crystal's is often half the real one, or less."], "on_the_method": {"known_error": "These bands' gap is far from HSE06's, which our tests don't cover, and a light band's mass can then be off by a factor of two or more."}}, "run_times": {"this_property": ["r²SCAN single point with band energies, 5 runs (10 atoms, 120 k-points): from 9 s (bands at 84 k-points) to 16 s (bands at 320 k-points) on 16 vCPUs (AMD EPYC), summing to 60 s.", "r²SCAN single point with band energies (10 atoms, 120 k-points, bands at 1 k-point): 12 s on 4 vCPUs (AMD EPYC).", "BoltzTraP2, band interpolation and Boltzmann transport (10 atoms, 4 bands, 585 irreducible k-points): 5 s on 4 vCPUs (AMD EPYC).", "Together these used 17 vCPU-minutes."]}}